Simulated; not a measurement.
{"formula": "Rb2Zr3OF12", "space_group": "R-3m", "property": "Bader charges", "method": {"name": "r²SCAN, with Bader's analysis of the density", "program": "our DFT code", "known_error": "In our tests on over 100 crystals, our DFT code's and VASP's mean charges of an element differed by 0.01 e in the median, and by about 0.3 e at most, in perchlorates, where our DFT code's match a calculation with all the electrons."}, "notes": ["A Bader charge is not an oxidation state: in a salt it's usually smaller, and in an alloy it also counts how the atoms share the space.", "Our own script averages the atoms' charges, and gives any maximum of the density on a bond between two like atoms of a non-metal or metalloid to those atoms.", "The remaining notes are on the crystal's structure and ground state.", "The gap of a halide in r²SCAN is typically 25 to 35% too narrow, by our tests."], "structure": {"cell": {"a": 7.741, "c": 29.829}, "sites": [["Rb", "3a", 0, 0, 0], ["Rb", "3b", 0, 0, 0.5], ["Rb", "6c", 0, 0, 0.1371], ["Zr", "18h", 0.151, 0.849, 0.273], ["O", "6c", 0, 0, 0.2876], ["F", "18f", 0.3513, 0, 0], ["F", "18h", 0.1119, 0.8881, 0.5944], ["F", "18h", 0.1439, 0.8561, 0.2065], ["F", "18h", 0.1636, 0.8364, 0.9257]], "relaxed_in": "r²SCAN", "starting_structure": "a measured one from the Crystallography Open Database"}, "values": {"mean_charges_e": {"Rb": 0.93, "Zr": 2.87, "O": -1.27, "F": -0.77}, "mean_basin_volumes_Å3": {"Rb": 25.5, "Zr": 9.4, "O": 12.9, "F": 13.7}}, "ground_state": {"method": "r²SCAN", "program": "our DFT code", "energy_above_hull_meV_per_atom": 0, "magnetic_order": "none"}, "run_times": {"this_property": ["Our DFT code, r²SCAN single point with Bader charges (36 atoms, 108 k-points): 13 s on 16 vCPUs (AMD EPYC)."]}}